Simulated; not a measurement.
{"formula": "Hg2ReO5(OH)", "space_group": "Cm", "property": "spin–orbit splittings at the band edges", "method": {"name": "r²SCAN with spin–orbit coupling", "program": "dft", "known_error": "In our tests on 11 semiconductors with no atom heavier than tellurium, r²SCAN's split-off energies were typically 5% under the measured ones (in Carrier and Wei, arXiv:cond-mat/0403409), while its gaps are usually too narrow, and its spin splittings have had only one test against measurement (Sakano et al., arXiv:1205.3005)."}, "notes": ["The bands, and so the gap, were made self-consistent with spin–orbit coupling, with no atom moved.", "Coordinates of k are in the reciprocal axes of the conventional cell.", "The remaining notes are on the crystal's structure and ground state.", "The gap in r²SCAN+rVV10 is typically 20 to 30% too narrow, by our tests."], "values": {"r²SCAN_gap_without_the_coupling_eV": 2.75, "r²SCAN_gap_with_the_coupling_eV": 2.69, "valence_top_at": "near k = (0, 0.33, 0)", "conduction_bottom_at": "Γ", "valence_spin_splitting_meV": 100, "conduction_spin_splitting_meV": 0, "conduction_spin_splitting_coefficient_α_eV_Å": 0.06}, "structure": {"cell": {"a": 8.85, "b": 6.754, "c": 6.546, "beta": 128.2}, "sites": [["Hg", "4b", 0, 0.2476, 0], ["Re", "2a", 0.0641, 0, 0.5476], ["O", "2a", 0.1818, 0, 0.8857], ["O", "2a", 0.5488, 0, 0.8696], ["O", "2a", 0.8225, 0, 0.4024], ["O", "2a", 0.918, 0, 0.0848], ["O", "4b", 0.146, 0.2186, 0.5068], ["H", "2a", 0.6888, 0, 0.9454]], "relaxed_in": "r²SCAN+rVV10", "starting_structure": "a calculated one from the Alexandria database"}, "ground_state": {"method": "r²SCAN+rVV10", "program": "dft", "energy_above_hull_meV_per_atom": 49, "magnetic_order": "none"}, "notes_on_the_results": {"notes": ["Without the coupling, neither edge is a threefold level that lies clear of the other bands, so no split-off energy is given.", "Spins at the valence edge: the band's two branches lie 104 meV apart, with their spins roughly along [1 0 0]. The edge is a valley away from the k-points at which time reversal makes them meet, so it has no linear coefficient. Of such points the band comes nearest to the edge at the zone-boundary point k = (0.5, 0.5, 0), 46 meV lower, near which its branches part by 2αk, with α of 0.22 eV Å roughly along [2 3 3], 0.16 roughly along [3 −2 3], and next to nothing at right angles to both.", "Spins at the conduction edge: the band's two branches lie within 1 meV of each other. Near Γ they part by 2αk, with a linear coefficient α of 0.06 eV Å along [0 1 0] and next to nothing across it. The spins keep mostly to one axis, roughly along [1 0 3]. Their component along it makes up 96% of their squared length, with each direction of k weighted by its splitting squared. Rashba's pattern makes up 65% of the spins' squared length, with the same weights."]}, "run_times": {"this_property": ["r²SCAN single point, 2 runs (10 atoms): 9 s (4×4×4 k-mesh) and 23 s (252 k-points) on 4 vCPUs (Intel Xeon).", "r²SCAN single point with band energies, 3 runs (10 atoms, 4×4×4 k-mesh): from 10 s (bands at 15 k-points) to 45 s (bands at 125 k-points) on 4 vCPUs (Intel Xeon), summing to 74 s.", "r²SCAN+SOC single point with band energies (10 atoms, 4×4×4 k-mesh, with a search for the band edges over many further k-points): 21 s on 16 vCPUs (Intel Xeon).", "Together these used 13 vCPU-minutes."]}}